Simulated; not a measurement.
{"series": "On the (100) face of a rock-salt oxide, a metal atom takes 1 CH₃COO", "what_changes": "the compound", "about": "These values are gathered from the members' own records, and the series may have further members that aren't given here. A pair of members is compared in the methods that have both. The methods disagree on it if two put it in opposite orders, each by more than any stated margin, and it's otherwise too close to tell if one is within that margin. Signs are counted likewise. A percentage is null where the mean size is within the margin. Agreement between methods doesn't show that they're right.", "quantities": [{"quantity": "the energy to take up the last ligand from its acid, in eV", "methods_and_checks": ["A model of a step in thermal atomic layer etching. Materials and reagents are varied systematically, so this pair needn't be a known or workable etch. Each value is the energy of its equation's right side less the left, so a large positive one is a very unfavourable step. What isn't in square brackets is a gas. Each gas is the one written molecule, though some would condense or form dimers, as those of Al and Ga do strongly. Plane-wave PAW DFT, with no zero-point terms. Learned potentials proposed the structures, r²SCAN+rVV10 converged them, and any other method is a single point on those. RPBE has no dispersion term, so can put a state that dispersion binds, as it does a large adsorbed molecule, far too high. This sort missed our check against whether acetylacetone etches oxide powders continuously, a little or not at all, which tests only an order. Over 9 cases, the energy of an atom's whole removal from one flat face in r²SCAN+rVV10 put 7 of 20 like pairs (35%) in the measured order, where the mark was 75% and chance gives 50%. So these energies alone don't tell which oxides an acid etches. No other acid was tested. Split afterwards, 4 of 6 pairs of one valence were right, but only 3 of the other 14. The likely reason is that these energies lack the entropy of the gas that is used up, and so favour a metal that takes more ligands. With two or more ligands on the atom, one search alone can miss a far lower form. "], "members": [{"member": "CoO", "note": "[surface] + CH₃COOH → [Co with 1 CH₃COO, 1 H]. HSE06-D3(BJ) and rev-vdW-DF2 are less sure here.", "r²SCAN+rVV10": -1.57, "HSE06-D3(BJ)": -1.46, "rev-vdW-DF2": -1.38, "RPBE": -0.48}, {"member": "MgO", "note": "[surface] + CH₃COOH → [Mg with 1 CH₃COO, 1 H].", "r²SCAN+rVV10": -1.62, "HSE06-D3(BJ)": -1.66, "rev-vdW-DF2": -1.35, "RPBE": -0.7, "ωB97M-V": -1.57}, {"member": "NiO", "note": "[surface] + CH₃COOH → [Ni with 1 CH₃COO, 1 H]. HSE06-D3(BJ) is less sure here.", "r²SCAN+rVV10": -1.45, "HSE06-D3(BJ)": -1.32, "rev-vdW-DF2": -1.25, "RPBE": -0.47, "ωB97M-V": -1.35}], "agreement": {"margin": 0.03, "all methods but RPBE": {"on_each_member's_sign": {"agree": 3, "disagree": 0}, "on_each_pair's_order": {"agree": 2, "disagree": 0, "too_close_to_tell": 1}}, "all methods": {"on_each_member's_sign": {"agree": 3, "disagree": 0}, "on_each_pair's_order": {"agree": 1, "disagree": 0, "too_close_to_tell": 2}}, "HSE06-D3(BJ) against r²SCAN+rVV10": {"on_each_member's_sign": {"agree": 3, "disagree": 0}, "on_each_pair's_order": {"agree": 3, "disagree": 0}, "mean_difference": 0.0667, "mean_absolute_difference_as_percent_of_the_mean_size": 6.0, "mean_absolute_difference_in_changes_between_members_as_percent_of_their_mean_size": 100.0}, "rev-vdW-DF2 against r²SCAN+rVV10": {"on_each_member's_sign": {"agree": 3, "disagree": 0}, "on_each_pair's_order": {"agree": 2, "disagree": 0, "too_close_to_tell": 1}, "mean_difference": 0.22, "mean_absolute_difference_as_percent_of_the_mean_size": 14.2, "mean_absolute_difference_in_changes_between_members_as_percent_of_their_mean_size": 47.1}, "ωB97M-V against r²SCAN+rVV10": {"on_each_member's_sign": {"agree": 2, "disagree": 0}, "on_each_pair's_order": {"agree": 1, "disagree": 0}, "mean_difference": 0.075, "mean_absolute_difference_as_percent_of_the_mean_size": 4.9, "mean_absolute_difference_in_changes_between_members_as_percent_of_their_mean_size": 29.4}, "RPBE against r²SCAN+rVV10": {"on_each_member's_sign": {"agree": 3, "disagree": 0}, "on_each_pair's_order": {"agree": 2, "disagree": 0, "too_close_to_tell": 1}, "mean_difference": 0.997, "mean_absolute_difference_as_percent_of_the_mean_size": 64.4, "mean_absolute_difference_in_changes_between_members_as_percent_of_their_mean_size": 100.0}}}]}